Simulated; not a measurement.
{"material": "amorphous SiO₂/largely crystalline HfO₂ with an oxide layer of 75% P and 25% In", "family": "dipole layers between amorphous silica and largely crystalline hafnia", "design": {"dopant": "P", "codopant": "In", "share": 25}, "added_cations_1e14_per_cm2": {"In": 1.81, "P": 5.44}, "method": "Learned potentials made this structure. NEP89 quenched the two films, and PET-MAD relaxed them, and then, with every mass set to 25 u, melted the middle of the stack at 5000 K, held it at 3200 K for 4.5 ps, cooled it to 1400 K in 9 ps and then to 100 K, and relaxed it. r²SCAN at 500 eV (PAW, Γ point, dipole correction) then relaxed it for up to 12 steps, towards 0.12 eV/Å. Atoms tagged 0 stayed where the potentials put them, and those tagged 2 moved as one body. The undoped stacks' and crystalline oxides' values were calculated beforehand in the DFT code, with the same PAW files. A threshold shift is the vacuum step of a blank, which is the same stack with a layer of HfO₂, less this stack's. In trials with P alone, no chain of bonds joined the silica to the hafnia in 3 of 16 cells. The shift of such a cell is that of two separate faces with the oxide between them, and not of a bonded gate stack.", "check_against_measurements": "This method missed its check: for six elements, differences between mean shifts were 0.32 V off, where 0.25 was allowed and predicting no change gives 0.44. That supports a large change's direction, and not its size. The other quantities are unchecked. No measured shift was compared for In. No measured shift was compared for P.", "limits": "There is no silicon channel, gate metal or fixed charge, and the layer was put at the interface by hand. The potentials have no explicit long-range electrostatics. PET-MAD's energies favour large dipoles more than r²SCAN's do, so it probably exaggerates differences between layers. The slab's free faces can set its gap. The melt's height is fixed by an assumed volume for each oxide, which the added thickness mostly repeats.", "note": "This is one small glass. Its step scatters from glass to glass by 0.6 to 1.2 V, depending on the layer, so only the mean of many is a prediction. A state's shares are as the DFT code divides it among the atoms, and another division would give other shares.", "zero_of_the_shifts": "The blank only adds HfO₂ to HfO₂, which should shift nothing, yet its vacuum step lies 0.26 ± 0.05 V from that of the stack with no layer, for an unknown cause. So the zero of these shifts is unsure by about that much, and those from the blank were mostly more negative than the measured ones.", "threshold_shift_of_all_cells_V": {"mean": -0.354, "standard_error": 0.098, "cells": 124, "mean_from_the_stack_with_no_layer": -0.081}, "r2SCAN": {"vacuum_step_hafnia_less_silica_eV": -1.154, "slab_gap_eV": 3.669, "highest_filled_state_shares": {"Si": 0.0, "O": 0.95, "Hf": 0.05, "P": 0.01, "In": 0.0}, "lowest_empty_state_shares": {"Si": 0.0, "O": 0.49, "Hf": 0.2, "P": 0.01, "In": 0.3}, "threshold_shift_V": -0.39, "largest_force_left_eV_per_angstrom": 0.109, "dopants": {"In": {"effective_coordination_number": 4.4, "oxygen_bond_angstrom": 2.124, "share_of_its_oxygens_on_Si": 0.1, "share_of_its_oxygens_on_Hf": 0.6}, "P": {"effective_coordination_number": 3.85, "oxygen_bond_angstrom": 1.54, "share_of_its_oxygens_on_Si": 0.0, "share_of_its_oxygens_on_Hf": 0.73}}, "Si_O_Si_bridges": 48, "oxygens_on_one_Si": 0, "O_O_bonds": 0}, "structure_from_the_learned_potentials": {"cell_angstrom": [10.5, 10.5, 30.0], "elements": "Si O Si Si Si O O O O Si O O Si O O O O O Si O O Si O O Si Si O Si O Si O O O O Si O O Si O Si O O O Si Si O Si Si Si O Si O O O Si O O O O O O O O Si O O O O O Si O O Hf O Hf O O O O O O Hf O O O Hf Hf O Hf O O Hf Hf Hf O O Hf O Hf O O Hf Hf Hf O Hf O O O Hf O O Hf Hf Hf O O O O O O Hf O O Hf O O O O O O O O O O Hf O O Hf Hf O O O O O P P O P O In In O O O O O O O O O O P O O P O O O P", "tags": "00001001110001000001110011011001110110111000011011000011100110111100100022121212221221212222211121112112212222112212212112211122222111111211111111111111111111111111111111", "positions_angstrom": [[8.664, 9.329, 6.2], [10.185, 8.838, 6.139], [7.684, 6.596, 6.053], [7.259, 2.282, 8.479], [7.807, 8.847, 11.602], [2.057, 10.131, 6.121], [5.978, 1.662, 7.685], [2.68, 5.471, 11.175], [4.368, 7.363, 11.894], [2.806, 2.388, 9.026], [9.453, 3.037, 5.206], [3.985, 9.291, 7.596], [4.941, 5.082, 6.226], [10.101, 10.376, 9.408], [10.035, 4.465, 7.455], [1.264, 8.725, 8.184], [8.048, 9.364, 7.72], [1.68, 3.224, 8.252], [7.469, 8.053, 8.519], [3.554, 9.726, 12.573], [3.578, 7.288, 9.415], [1.969, 9.938, 12.211], [6.226, 5.941, 5.71], [8.746, 0.332, 5.589], [5.278, 4.355, 9.135], [3.93, 6.359, 10.71], [8.416, 2.32, 7.363], [9.114, 0.748, 10.375], [4.178, 3.184, 9.27], [5.539, 1.998, 6.139], [4.389, 0.881, 5.869], [0.393, 6.183, 12.287], [0.064, 7.95, 10.406], [7.805, 1.349, 9.662], [3.386, 0.126, 6.91], [2.205, 2.038, 10.462], [0.479, 4.929, 9.906], [2.026, 5.938, 6.073], [8.565, 10.279, 11.545], [4.762, 8.935, 11.774], [6.768, 3.713, 9.063], [6.88, 1.986, 5.216], [7.811, 8.13, 5.451], [4.512, 8.522, 8.897], [0.859, 4.606, 8.369], [10.023, 1.947, 10.958], [1.018, 2.147, 11.539], [1.22, 8.806, 6.563], [1.138, 5.057, 11.39], [5.164, 5.357, 10.394], [9.922, 4.499, 5.826], [8.8, 5.603, 5.431], [1.813, 5.718, 7.674], [5.887, 7.891, 8.378], [10.401, 7.688, 11.999], [1.058, 3.638, 12.171], [6.324, 9.037, 12.251], [4.932, 5.23, 7.829], [3.539, 5.602, 5.608], [1.894, 9.707, 10.592], [1.358, 0.911, 12.528], [0.9, 5.006, 5.31], [4.765, 9.443, 10.218], [0.708, 9.205, 9.602], [7.752, 8.202, 10.1], [8.847, 7.876, 12.424], [4.967, 3.49, 5.915], [1.839, 7.519, 5.82], [0.825, 8.831, 12.819], [8.409, 1.913, 5.792], [7.998, 6.759, 7.667], [3.024, 1.074, 8.154], [6.263, 5.23, 23.268], [7.375, 3.48, 22.978], [5.219, 10.363, 20.521], [10.096, 10.478, 22.78], [1.614, 1.968, 16.303], [7.705, 1.731, 24.792], [7.383, 5.455, 14.913], [4.896, 1.727, 24.744], [10.095, 3.473, 22.776], [3.599, 10.477, 24.367], [0.451, 7.95, 18.152], [2.126, 10.476, 22.975], [7.376, 10.482, 22.978], [3.751, 6.517, 17.65], [1.011, 1.727, 23.257], [8.858, 6.229, 19.485], [1.013, 8.727, 23.26], [2.454, 8.728, 24.79], [2.454, 1.73, 24.783], [8.851, 3.477, 24.365], [1.013, 5.226, 23.258], [0.064, 3.513, 20.583], [9.152, 0.908, 19.228], [4.018, 0.254, 18.873], [6.264, 8.731, 23.266], [6.289, 5.344, 21.116], [4.064, 7.045, 20.826], [6.954, 3.456, 18.536], [4.847, 10.48, 22.784], [2.506, 9.261, 18.967], [0.094, 7.096, 20.084], [8.85, 10.48, 24.367], [7.707, 5.228, 24.794], [8.296, 9.91, 18.217], [10.148, 1.728, 24.736], [4.897, 5.229, 24.742], [2.125, 6.977, 22.976], [6.26, 1.73, 23.267], [1.882, 10.267, 17.177], [7.131, 5.799, 17.389], [3.599, 6.976, 24.368], [3.597, 3.477, 24.367], [8.649, 4.454, 18.209], [10.094, 6.976, 22.776], [4.897, 8.727, 24.74], [6.102, 8.593, 21.144], [2.454, 5.227, 24.789], [4.549, 3.1, 19.952], [3.575, 9.075, 20.72], [8.853, 6.978, 24.368], [7.707, 8.734, 24.793], [8.628, 3.794, 20.338], [0.382, 1.382, 17.903], [1.095, 0.159, 19.374], [4.846, 6.978, 22.783], [10.149, 5.226, 24.733], [4.846, 3.478, 22.784], [2.126, 3.479, 22.971], [10.149, 8.723, 24.736], [5.866, 8.963, 15.453], [3.878, 8.582, 17.469], [5.16, 6.906, 19.194], [2.05, 3.255, 19.824], [10.125, 10.401, 20.723], [10.304, 3.218, 18.493], [7.375, 6.981, 22.983], [6.562, 3.422, 20.409], [5.052, 10.159, 17.152], [0.456, 1.689, 21.248], [6.302, 1.505, 21.107], [3.497, 4.683, 18.368], [0.786, 8.717, 21.072], [8.909, 8.832, 19.878], [7.306, 9.405, 15.658], [0.505, 6.947, 16.908], [1.684, 10.418, 14.76], [6.366, 5.412, 16.149], [2.474, 7.197, 19.416], [10.286, 9.58, 15.055], [7.131, 7.062, 20.141], [10.167, 5.752, 17.272], [8.033, 8.508, 16.707], [1.984, 6.555, 16.712], [9.743, 0.178, 16.814], [6.197, 3.825, 15.932], [7.717, 3.007, 13.888], [5.021, 6.092, 16.065], [7.04, 0.232, 16.522], [3.832, 0.728, 15.895], [8.254, 9.642, 14.484], [3.358, 4.014, 19.763], [8.679, 3.635, 16.218], [0.655, 5.399, 21.01], [7.646, 3.779, 15.111], [3.399, 5.14, 20.835], [6.381, 9.935, 18.835], [0.061, 7.658, 15.639], [2.305, 0.635, 15.965]]}, "structure_after_r2SCAN": {"cell_angstrom": [10.5, 10.5, 30.0], "elements": "Si O Si Si Si O O O O Si O O Si O O O O O Si O O Si O O Si Si O Si O Si O O O O Si O O Si O Si O O O Si Si O Si Si Si O Si O O O Si O O O O O O O O Si O O O O O Si O O Hf O Hf O O O O O O Hf O O O Hf Hf O Hf O O Hf Hf Hf O O Hf O Hf O O Hf Hf Hf O Hf O O O Hf O O Hf Hf Hf O O O O O O Hf O O Hf O O O O O O O O O O Hf O O Hf Hf O O O O O P P O P O In In O O O O O O O O O O P O O P O O O P", "tags": "00001001110001000001110011011001110110111000011011000011100110111100100022121212221221212222211121112112212222112212212112211122222111111211111111111111111111111111111111", "positions_angstrom": [[8.664, 9.329, 6.2], [10.185, 8.838, 6.139], [7.684, 6.596, 6.053], [7.259, 2.282, 8.479], [7.862, 8.843, 11.585], [2.057, 10.131, 6.121], [5.978, 1.662, 7.685], [2.697, 5.499, 11.199], [4.432, 7.383, 11.878], [2.799, 2.383, 9.039], [9.453, 3.037, 5.206], [3.985, 9.291, 7.596], [4.941, 5.082, 6.226], [10.127, 10.408, 9.382], [10.035, 4.465, 7.455], [1.264, 8.725, 8.184], [8.048, 9.364, 7.72], [1.68, 3.224, 8.252], [7.469, 8.053, 8.519], [3.642, 9.76, 12.513], [3.575, 7.301, 9.431], [2.054, 9.946, 12.2], [6.226, 5.941, 5.71], [8.746, 0.332, 5.589], [5.273, 4.352, 9.134], [3.951, 6.369, 10.721], [8.416, 2.32, 7.363], [9.153, 0.766, 10.379], [4.172, 3.182, 9.269], [5.539, 1.998, 6.139], [4.389, 0.881, 5.869], [0.415, 6.186, 12.293], [0.108, 7.991, 10.432], [7.843, 1.383, 9.674], [3.386, 0.126, 6.91], [2.219, 2.027, 10.485], [0.506, 4.923, 9.917], [2.026, 5.938, 6.073], [8.61, 10.273, 11.524], [4.838, 8.95, 11.747], [6.763, 3.713, 9.052], [6.88, 1.986, 5.216], [7.811, 8.13, 5.451], [4.512, 8.522, 8.897], [0.859, 4.606, 8.369], [10.076, 1.923, 11.012], [1.066, 2.132, 11.606], [1.22, 8.806, 6.563], [1.163, 5.054, 11.406], [5.169, 5.355, 10.39], [9.922, 4.499, 5.826], [8.8, 5.603, 5.431], [1.813, 5.718, 7.674], [5.887, 7.891, 8.378], [10.452, 7.701, 12.018], [1.106, 3.64, 12.198], [6.387, 9.055, 12.244], [4.932, 5.23, 7.829], [3.539, 5.602, 5.608], [1.914, 9.753, 10.586], [1.445, 0.9, 12.613], [0.9, 5.006, 5.31], [4.818, 9.454, 10.193], [0.728, 9.237, 9.6], [7.776, 8.191, 10.091], [8.89, 7.874, 12.408], [4.967, 3.49, 5.915], [1.839, 7.519, 5.82], [0.964, 8.794, 12.846], [8.409, 1.913, 5.792], [7.998, 6.759, 7.667], [3.024, 1.074, 8.154], [7.227, 4.852, 23.448], [8.339, 3.102, 23.157], [6.096, 10.032, 20.701], [11.06, 10.1, 22.96], [2.445, 1.609, 16.429], [8.67, 1.353, 24.971], [8.348, 5.027, 15.127], [5.861, 1.35, 24.923], [11.059, 3.095, 22.955], [4.563, 10.099, 24.546], [1.406, 7.601, 18.359], [3.091, 10.099, 23.154], [8.341, 10.104, 23.158], [4.688, 6.185, 17.815], [1.976, 1.349, 23.436], [9.852, 5.881, 19.684], [1.977, 8.349, 23.439], [3.419, 8.35, 24.969], [3.418, 1.352, 24.962], [9.815, 3.1, 24.544], [1.977, 4.848, 23.438], [1.086, 3.119, 20.776], [10.046, 0.602, 19.439], [4.84, -0.046, 19.065], [7.228, 8.354, 23.446], [7.3, 4.985, 21.285], [5.04, 6.717, 21.003], [7.977, 3.078, 18.735], [5.811, 10.102, 22.963], [3.376, 8.898, 19.146], [1.095, 6.692, 20.285], [9.814, 10.102, 24.546], [8.672, 4.851, 24.973], [9.12, 9.651, 18.423], [11.113, 1.35, 24.916], [5.862, 4.851, 24.922], [3.089, 6.599, 23.155], [7.225, 1.353, 23.447], [2.723, 9.888, 17.286], [8.124, 5.419, 17.598], [4.564, 6.599, 24.547], [4.561, 3.099, 24.546], [9.662, 4.094, 18.415], [11.058, 6.598, 22.956], [5.861, 8.349, 24.919], [7.009, 8.233, 21.314], [3.418, 4.849, 24.968], [5.577, 2.793, 20.097], [4.484, 8.717, 20.885], [9.817, 6.6, 24.547], [8.671, 8.356, 24.973], [9.65, 3.461, 20.522], [1.275, 1.018, 18.049], [1.962, -0.21, 19.516], [5.81, 6.6, 22.963], [11.113, 4.848, 24.912], [5.81, 3.1, 22.964], [3.09, 3.101, 23.151], [11.113, 8.345, 24.915], [6.657, 8.64, 15.69], [4.768, 8.258, 17.693], [6.111, 6.563, 19.354], [3.074, 2.892, 20.049], [11.025, 10.039, 20.894], [11.32, 2.864, 18.692], [8.339, 6.603, 23.163], [7.588, 3.056, 20.607], [5.844, 9.894, 17.338], [1.441, 1.288, 21.427], [7.254, 1.136, 21.297], [4.434, 4.358, 18.551], [1.702, 8.357, 21.232], [9.756, 8.517, 20.023], [8.087, 9.105, 15.88], [1.446, 6.633, 17.088], [2.388, 10.12, 14.854], [7.346, 5.019, 16.373], [3.421, 6.819, 19.603], [11.018, 9.254, 15.235], [8.09, 6.723, 20.275], [11.157, 5.403, 17.459], [8.846, 8.229, 16.922], [2.93, 6.272, 16.858], [10.56, -0.144, 17.006], [7.157, 3.433, 16.179], [8.647, 2.565, 14.134], [6.011, 5.716, 16.288], [7.827, -0.05, 16.712], [4.619, 0.328, 15.963], [8.999, 9.335, 14.685], [4.362, 3.682, 19.949], [9.652, 3.218, 16.435], [1.655, 5.013, 21.209], [8.599, 3.357, 15.347], [4.412, 4.798, 21.026], [7.204, 9.638, 19.023], [0.944, 7.358, 15.85], [3.092, 0.263, 16.055]]}, "run_times": ["melt and quench of 2 cells with the learned potential PET-MAD, 64 runs (170 atoms): 2,141 to 4,055 s each on 4 vCPUs (AMD EPYC, Intel Xeon).", "r²SCAN relaxation, 128 runs (170 atoms): 120 to 1,456 s each on 16 vCPUs (AMD EPYC, Intel Xeon).", "HSE06 single point, 4 runs (170 atoms): 403 to 1,291 s each on 16 vCPUs (AMD EPYC, Intel Xeon)."]}